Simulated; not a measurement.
{"formula": "Ca2Ag4Zn3Al", "space_group": "P-4m2", "property": "orbital make-up of the electronic states", "method": {"name": "r²SCAN, with Löwdin's projections of the states", "program": "our DFT code", "known_error": "In our tests on 61 crystals, our DFT code and VASP agreed within 0.05 eV on a centre and 1 point on a share nine times in ten, but another choice of orbitals often changes a share by 10 to 60% of itself, and typically moves a centre by 0.1 eV, or by 0.3 for an early metal's d and 0.7 for a metal's p."}, "notes": ["Our DFT code projects the states on free atoms' orbitals, made orthogonal by Löwdin's method, and our own script averages over energy, so counts and shares are approximate.", "A shell's centre is the mean energy of the middle 80% of its filled states, over all its element's atoms, and its marks are the means around their 10% and 90% points. Its count includes its share of the bonds, so a formally empty shell has one too.", "In our tests against measurement (in arXiv:1505.05245 and arXiv:2007.11150), r²SCAN put the d states of Zn and Cd 1.6 to 3.2 eV too high.", "Energies are from the Fermi level, and states are counted down to −12 eV, or −17 for Zn 3d and Al 3p. A shell may have gaps between its marks, so its centre is a mean and needn't be a level. Weight in a distant band can pull a mark far out, and the centre too.", "Densities of states are of both spins, and are converged to about 5%, except beside narrow peaks and in dips. Those at the Fermi level are averaged over about 0.1 eV, so beside a steep edge they take in its tail.", "The empty d shell of Ca is projected on for the shares, and not for the counts.", "The d shell of Ca is wide enough to take in part of the neighbours' states, so its weight at the Fermi level can be too high."], "caution": "Some of these results are doubtful; see the notes after them.", "structure": {"cell": {"a": 4.219, "c": 11.376}, "sites": [["Ca", "2g", 0, 0.5, 0.2514], ["Ag", "1a", 0, 0, 0], ["Ag", "1b", 0.5, 0.5, 0], ["Ag", "2g", 0, 0.5, 0.639], ["Zn", "1c", 0.5, 0.5, 0.5], ["Zn", "2g", 0, 0.5, 0.8632], ["Al", "1d", 0, 0, 0.5]], "relaxed_in": "r²SCAN", "starting_structure": "a calculated one from the Alexandria database"}, "values": {"filled_shells": {"Ag 4d": {"electrons_per_atom": 9.9, "centre_eV": -5.3, "lower_mark_eV": -6.4, "upper_mark_eV": -4.4}, "Zn 3d": {"electrons_per_atom": 10.0, "centre_eV": -7.56, "lower_mark_eV": -7.7, "upper_mark_eV": -6.9}, "Al 3p": {"electrons_per_atom": 3.0, "centre_eV": -2.7, "lower_mark_eV": -6.4, "upper_mark_eV": -0.4}}, "states_at_the_fermi_level_per_eV_per_atom": 0.46, "mean_states_per_eV_per_atom_in_ranges_from_the_fermi_level": {"−1.5 to 0 eV": 0.37, "−0.3 to 0 eV": 0.44, "0 to 0.3 eV": 0.46, "0 to 1.5 eV": 0.43}, "shares_at_the_fermi_level_percent": {"Ca 3d": 27, "Al 3p": 17, "Ag 4d": 4, "the rest": 51}, "states_at_the_fermi_level_per_eV_per_atom_of_its_element": {"Ca 3d": 0.62, "Ag 4d": 0.05, "Zn 3d": 0.007, "Al 3p": 0.8}}, "ground_state": {"method": "r²SCAN", "program": "our DFT code", "energy_above_hull_meV_per_atom": 55, "magnetic_order": "none"}, "notes_on_the_results": {"notes": ["Within 1.5 eV of the Fermi level the density of states, per eV and atom and averaged over about 0.1 eV, is highest (0.47) at +0.95 eV. Within 1.5 eV of the Fermi level it is lowest (0.25) at the lower end of that range.", "The rest of the states lies in shells that aren't named, such as most elements' outer s, or in no orbital, as between the atoms. At the Fermi level it is so large that the named shells are a poor description. Most metals' empty p shells aren't projected on, so their neighbours' counts and shares take in part of that weight."]}, "run_times": {"this_property": ["Our DFT code, r²SCAN single point with density of states, 2 runs (10 atoms, 243 k-points, 1,536-point k-mesh for the density of states): 30 to 33 s each on 16 vCPUs (AMD EPYC).", "Of these, the runs added for the analysis of the shells (methods run: r²SCAN) used 8.8 vCPU-minutes.", "Of these, the runs added for the analysis of the Fermi level (methods run: r²SCAN) used 8.0 vCPU-minutes.", "A calculation may also rest on runs that weren't added for it."]}}